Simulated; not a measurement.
{"formula": "TlSbP2S6", "space_group": "P2_1", "property": "point defect", "of": {"defect": "Se on S's site", "site": ["S", "2a", 0.1683, 0.4069, 0.5206]}, "method": {"name": "HSE06 supercell at one k-point, with the atoms held where r²SCAN+rVV10 left them after a search in PBEsol, and corrected for its size", "program": "VASP 6.6.1, with our DFT code for the band gap and the permittivities, and pydefect 0.10.1 for the correction", "known_error": "This sort of defect wasn't checked systematically, but donors' levels deeper than 0.1 eV were 0.3 eV from measured ones on average, and anion vacancies' 0.5 eV; it binds localised holes less deeply than our study in r²SCAN, by up to 2 eV in the widest gaps."}, "notes": ["An electron that might trap itself beside it wasn't sought. Only the nearest neighbours are listed, so longer bonds may be left out.", "In such a compound of Tl, HSE06's gap may be too wide as well as too narrow, and the levels' depths err with it.", "The remaining notes are on the crystal's structure and ground state.", "The gap in r²SCAN+rVV10 is typically 20 to 30% too narrow, by our tests."], "caution": "Some of these results are doubtful; see the notes after them.", "structure": {"cell": {"a": 6.592, "b": 7.667, "c": 9.597, "beta": 91.13}, "sites": [["Tl", "2a", 0.1898, 0, 0.006], ["Sb", "2a", 0.3159, 0.7119, 0.4834], ["P", "2a", 0.1939, 0.2917, 0.3259], ["P", "2a", 0.3002, 0.5106, 0.1916], ["S", "2a", 0.0707, 0.7062, 0.7529], ["S", "2a", 0.0897, 0.6964, 0.2291], ["S", "2a", 0.1683, 0.4069, 0.5206], ["S", "2a", 0.3309, 0.4247, 0.0003], ["S", "2a", 0.4123, 0.1014, 0.3245], ["S", "2a", 0.441, 0.0863, 0.6991]], "relaxed_in": "r²SCAN+rVV10", "starting_structure": "a calculated one from the Materials Project"}, "values": {"host_band_gap_eV": 2.63, "stable_charges": null, "transition_levels": [{"charges": "0/-2", "above_valence_band_eV": null, "below_conduction_band_eV": null}]}, "ground_state": {"method": "r²SCAN+rVV10", "program": "our DFT code", "energy_above_hull_meV_per_atom": 0, "magnetic_order": "none"}, "notes_on_the_results": {"notes": ["Charges from +2 to −2 were calculated, in a supercell of 60 atoms whose images lie 10.1 Å apart. There, at one mean-value k-point, away from Γ, VASP relaxed 18 defect structures with PBEsol, and then, with r²SCAN+rVV10, the best at each charge that the defect held. A relaxation stops, often at its first step in the second functional, once it is predicted to gain under 4 meV more in the first or 8 meV in the second, and that gain is counted. One that runs out of steps may have up to 50 meV left. The size correction (after Kumagai and Oba) uses a static permittivity of 13 to 24 by axis. Of three sites it is on the one that is lowest at a charge of 0, by 0.05 and 0.07 eV in PBEsol. Its other charges were started only there, and on another site its levels may differ. Of the six sites that S has, only three were calculated.", "VASP then ran HSE06 on four of the defect's structures and on the perfect cell, with the atoms held. Those are the states that were stable in r²SCAN or might become so, and the hybrid hasn't tested any other charge. The valence-band top is the perfect cell's highest level, moved by r²SCAN's step from its k-point to the true top, and the gap of 2.6 eV is HSE06's by our DFT code. These values leave out spin–orbit coupling, which narrows the ground state's gap by 0.06 eV.", "The study in r²SCAN has these doubts. At a charge of −2, but for the move of the conduction-band bottom to HSE06's, electrons are bound hardly more deeply than in the perfect crystal, if at all, and may lie on the host. So that charge isn't counted. Whether a charge more negative than 0 is stable isn't known, since that turns on an energy that this method can't give. The hybrid ran only on its structures, so a level beside a charge of −2 isn't settled here either.", "As the Fermi level rises through the gap, the defect's charge seems to go from 0 to −2. (0/−2) isn't settled, and came out 2.12 eV above the valence-band top and 0.52 eV below the conduction-band bottom. It takes more than one electron at once (negative U), and there the charge −1 lies 0.22 eV higher. No positive state was found to be stable in the gap (though the crossing (+1/0) lies only 0.06 eV inside the valence band).", "Counting from the valence-band top, the study from r²SCAN+rVV10's energies, in the same gap, has (+1/0) at 0.11 eV; (0/−2) at 2.07 eV. That study's energy at a charge of +1 isn't plain r²SCAN's, whose self-interaction tends to spread a carrier. The trapped hole's energy is taken from its orbital, as calculated in the same structure without that carrier. Not all of that study's levels are settled.", "At a charge of 0, it has 1 P at 2.24 Å and 1 Sb at 2.67 Å, where S had 1 P at 2.08 Å and 1 Sb at 2.56 Å. At a charge of −2, it has 2 Sb at 2.58 to 2.62 Å, 3 S at 2.96 to 3.14 Å and 1 P at 3.06 Å, where S had 1 P at 2.08 Å and 1 Sb at 2.56 Å, and lies 1.2 Å off the site."]}, "run_times": {"this_property": ["Our DFT code, r²SCAN single point (20 atoms, 24 k-points): 18 s on 4 vCPUs (AMD EPYC).", "Our DFT code, r²SCAN single point (20 atoms, 80 k-points): 13 s on 16 vCPUs (AMD EPYC).", "Our DFT code, r²SCAN single point with band energies, 3 runs (20 atoms, 24 k-points): from 12 s (bands at 20 k-points) to 23 s (bands at 74 k-points) on 16 vCPUs (AMD EPYC), summing to 51 s.", "Our DFT code, HSE06 single point with band energies (20 atoms, 24 k-points, bands at 3 k-points): 1.8 min on 32 vCPUs (Intel Xeon).", "Our DFT code, r²SCAN single point with band energies (20 atoms, 36 k-points, bands at 4 k-points): 36 s on 4 vCPUs (Intel Xeon).", "Our DFT code, r²SCAN DFPT Γ-point phonons, permittivity and Born charges with their ground state (20 atoms, 36 k-points, further k-points of its own for the field's response): 67 s on 16 vCPUs (AMD EPYC).", "pydefect, finite-size charge corrections, 24 runs: 2 to 4 s each on 4 vCPUs (AMD EPYC), summing to 54 s.", "Its runs, timed or not, include those on the perfect crystal, and the semilocal search for the defect's structures."]}}